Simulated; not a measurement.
{"formula": "RaMgSi", "space_group": "P4/nmm", "property": "optical response and colour of a metal", "method": {"name": "r²SCAN", "program": "dft", "known_error": "In our tests on 21 metals, its reflectance near 633 nm missed the measured one by 4 percentage points in the median, but by 19 to 28 in copper, TiN and AuAl₂, and in an earlier test by 38 in VN."}, "notes": ["The spectrum is that of independent particles, without local fields or spin–orbit coupling. The free electrons' damping isn't calculated, but taken as 0.1 eV. The transitions between bands are smeared by 0.1 eV, and their lifetimes, which would smooth peaks and dips, are left out.", "A reflectance is a flat surface's at normal incidence, and the colour is that of its mirror reflection in daylight. They and ε are means over polarisations. The film is free-standing and has that mean ε, and the sunlight is AM1.5G. The sphere is far smaller than the wavelength, and a value for a range is a mean over photon energy. The dip is the lowest clear local minimum from 390 to 750 nm, and its place is only rough.", "The remaining notes are on the crystal's structure and ground state.", "Nearly all the compounds of Ra from which the hull is built are copies of like elements' compounds, so a missing competing phase is likelier than usual."], "caution": "Some of these results are doubtful; see the notes after them.", "structure": {"origin_choice": 2, "cell": {"a": 4.707, "c": 8.125}, "sites": [["Ra", "2c", 0.25, 0.25, 0.3382], ["Mg", "2a", 0.75, 0.25, 0], ["Si", "2c", 0.25, 0.25, 0.8055]], "relaxed_in": "r²SCAN", "starting_structure": "a guess, made by putting other elements into another crystal's structure, with its cell estimated from like compounds, by learned potentials and a fit to DFT's volumes"}, "values": {"unscreened_plasma_energy_of_free_electrons_eV": null, "polarisation_of_plasmon_and_onset": "none, as they are those of the mean ε", "lowest_plasmon_eV": null, "interband_onset_eV": null, "reflectance_percent": {"450 nm": 48, "550 nm": 50, "633 nm": 50, "650 nm": 50}, "permittivity_at_633_nm": {"ε1": 13, "ε2": 21}, "dip_in_reflectance": {"wavelength_nm": 420, "reflectance_percent": 46}, "interband_ε2": {"0.5 eV": 6.0, "0.75 eV": 3.5, "1 eV": 3.4, "1.25 eV": 5.0, "1.5 eV": 8.7, "2 eV": 21, "3 eV": 17, "5 eV": 4.7}, "colour_CIELAB": {"L*": 76, "a*": -2, "b*": 2, "C*": 2}, "sunlight_absorbed_by_an_opaque_piece_percent": 55, "daylight_through_a_10_nm_film_percent": 21, "width_of_hyperbolic_range_eV": 0.0, "absorption_of_a_small_sphere_in_water_um2_per_um3": {"400 to 700 nm": 11, "700 to 1350 nm": 1.7}, "mean_interband_ε2_from_800_to_2500_nm": 4.8}, "ground_state": {"method": "r²SCAN", "program": "dft", "energy_above_hull_meV_per_atom": 0, "magnetic_order": "none"}, "notes_on_the_results": {"notes": ["In this method it is a semimetal, whose few free carriers depend on how the Fermi level is smeared. Their plasma energy comes out about 1.2 eV (1.3 across c and 0.7 along c), which is too rough to count as a value, and the plasmon gets none either.", "Up to 8 eV, the mean ε₂ of the transitions between bands has a local peak of 22 at 1.9 eV. It is already over 1 at 0.3 eV, the lowest energy that is looked at, so no onset is given.", "At 633 nm, depending on the polarisation, it reflects 51% across c and 48% along c, a contrast of 2 points by the unrounded values.", "The absorption of a small sphere of it in water has no strong, clear peak between 0.5 and 5 eV, but rises to 105 μm² per μm³ by 5 eV. The sphere's plasmon needs ε₁ near −3.5 and a small ε₂.", "From 3.11 eV to 3.37 eV, ε₁ is negative for one polarisation and positive for another. But to count as hyperbolic it has to be larger in size than ε₂ in both, and no such range is 0.05 eV wide. Within that stretch it comes nearest at 3.23 eV, where ε is 3.1 + 15i across c and −4.7 + 22i along c."]}, "run_times": {"this_property": ["r²SCAN single point with independent-particle optics (6 atoms, 384 k-points, 59 empty bands, k·p interpolation between the k-points): 12 min on 4 vCPUs (Intel Xeon)."]}}